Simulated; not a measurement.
{"formula": "Na2PtS2", "space_group": "Cmc2_1", "property": "Seebeck coefficient against doping and temperature", "of": {"carriers": "electrons"}, "method": {"name": "Boltzmann equation at a constant relaxation time, on HSE06's bands with spin–orbit coupling, as our own script fitted them to its levels and r²SCAN's", "program": "The DFT code and BoltzTraP2 26.3.1", "known_error": "In our only tests with gaps over 1 eV in r²SCAN, on three oxides and TiCoSb, whose gaps reach 2.2 eV, it fell short of all 14 measured coefficients, typically by a third. Our checks add no k-points between the lines that a note describes, so a value can occasionally be off by several times what they show, above all where many bands cross near an edge, as in a supercell."}, "notes": ["Each mass is that of one parabolic band with as many electrons and the same conductivity or Seebeck coefficient.", "While one sign of carrier conducts, the coefficient depends on how the relaxation time changes with energy, and not on its length. The second set of values has scattering in proportion to the density of states, which in doped crystals missed measurements by more, nearly always falling short, and sometimes had the wrong sign.", "Doping only moves the Fermi level in the static crystal's bands, which is crude at 10²¹ per cm³. Phonon drag and polarons are left out, and whether the crystal can be so doped or so heated isn't calculated.", "The remaining notes are on the crystal's structure and ground state.", "The gap in r²SCAN is typically 20 to 30% too narrow, by our tests."], "caution": "Some of these results are doubtful; see the notes after them.", "values": {"net_doping_per_cm3": [1e+18, 1e+19, 1e+20, 1e+21], "seebeck_coefficient_microvolt_per_K": {"300 K": [-575, -378, -190, -58], "600 K": [-669, -471, -276, -112], "900 K": [-725, -527, -330, -152]}, "seebeck_coefficient_with_scattering_by_density_of_states_microvolt_per_K": {"300 K": [-522, -326, -146, -27], "600 K": [-612, -415, -222, -64], "900 K": [-666, -468, -273, -103]}, "seebeck_coefficient_by_axis_microvolt_per_K": {"a": {"300 K": [-576, -379, -191, -62], "600 K": [-673, -475, -281, -118], "900 K": [-731, -533, -337, -159]}, "b": {"300 K": [-569, -372, -186, -47], "600 K": [-654, -456, -260, -76], "900 K": [-690, -492, -294, -98]}, "c": {"300 K": [-572, -375, -186, -36], "600 K": [-651, -453, -257, -80], "900 K": [-693, -494, -297, -110]}}, "conductivity_over_relaxation_time_1e18_per_ohm_m_s": {"300 K": [0.043, 0.43, 4.3, 39], "600 K": [0.041, 0.41, 4.1, 37], "900 K": [0.038, 0.38, 3.8, 36]}, "conductivity_over_relaxation_time_by_axis_1e18_per_ohm_m_s": {"a": {"300 K": [0.1, 1.0, 10, 96], "600 K": [0.1, 0.99, 9.9, 94], "900 K": [0.096, 0.96, 9.6, 92]}, "b": {"300 K": [0.0062, 0.062, 0.61, 5.2], "600 K": [0.0056, 0.056, 0.55, 4.4], "900 K": [0.0047, 0.047, 0.46, 3.6]}, "c": {"300 K": [0.02, 0.2, 1.9, 15], "600 K": [0.017, 0.17, 1.7, 13], "900 K": [0.015, 0.15, 1.4, 11]}}, "fermi_level_above_the_conduction_band_bottom_eV": {"300 K": [-0.1, -0.04, 0.03, 0.18], "600 K": [-0.27, -0.15, -0.02, 0.17], "900 K": [-0.46, -0.28, -0.09, 0.14]}, "conductivity_mass_in_electron_masses": {"300 K": [0.66, 0.66, 0.66, 0.72], "600 K": [0.69, 0.69, 0.7, 0.75], "900 K": [0.73, 0.73, 0.74, 0.79]}, "seebeck_mass_in_electron_masses": {"300 K": [1.9, 1.9, 1.9, 2.0], "600 K": [1.9, 1.9, 2.0, 2.1], "900 K": [2.0, 2.0, 2.0, 2.1]}, "highest_power_factor_over_relaxation_time_1e10_W_per_m_K2_s": {"300 K": 17, "600 K": 47, "900 K": 82}, "doping_at_that_power_factor_per_cm3": {"300 K": 2e+20, "600 K": 7e+20, "900 K": 1e+21}, "seebeck_coefficient_at_that_power_factor_microvolt_per_K": {"300 K": -131, "600 K": -130, "900 K": -152}, "gap_of_these_bands_eV": 2.26}, "structure": {"cell": {"a": 3.56, "b": 10.368, "c": 10.844}, "sites": [["Na", "4a", 0, 0.0676, 0], ["Na", "4a", 0, 0.3282, 0.2156], ["Pt", "4a", 0, 0.3647, 0.8772], ["S", "4a", 0, 0.0506, 0.2593], ["S", "4a", 0, 0.2198, 0.4955]], "relaxed_in": "r²SCAN", "starting_structure": "a calculated one from the Materials Project"}, "ground_state": {"method": "r²SCAN", "program": "dft", "energy_above_hull_meV_per_atom": 0, "magnetic_order": "none"}, "notes_on_the_results": {"notes": ["The bands are r²SCAN's, corrected by a fit to HSE06's own levels at 43 k-points. Near the edges the fit misses a point that is left out of it by about 3 meV, on average.", "The bands have a gap of 2.26 eV, against a gap of 1.41 eV in r²SCAN with spin–orbit coupling.", "Within 0.3 eV of their bottom, the conduction bands have minima at a point near k = (0.24, 0, 0) (2 valleys) and at a point near k = (0.23, 0.01, 0.5) (2 valleys, 0.23 eV higher). Here k is in the reciprocal axes of the conventional cell. Valleys with a barrier of under 15 meV between them count as one. Where two bands cross, the interpolation can make the crossing look like a valley.", "The sums count the calculated bands' states within 1.2 eV of the band edges, with BoltzTraP2's limit on the Fermi function's argument (fd._FD_XMAX) set to 60. For the second set, our script finds the mean squared velocity at each energy in bins of 0.005 meV, on up to eight randomly shifted k-meshes.", "BoltzTraP2 interpolated the bands from 1,584 k-points that symmetry leaves distinct, and misses further points near the edges by about 1 meV. The crystal's lattice planes lie up to 10.8 Å apart, so each k-point near a band edge was put on a line of 16 across the zone, at right angles to those planes. As a check, the sums were repeated with lines of half as many, and with a Fourier series that is smoother from one line to the next, each time with other random shifts. That changes the given tables of Seebeck coefficients and conductivities by 1% or less, with a coefficient's size taken as at least 86 μV/K and at most 500.", "The values without an axis are for grains of all orientations side by side. It can conduct under 5% as well along b as it does at best, so the coefficient there is of little use.", "The highest power factor is sought among the dopings of 10¹⁷ to 10²¹ per cm³ that give the coefficient the carriers' own sign, and leave the Fermi level within 0.5 eV of the gap. At 900 K it is still rising at one of those limits."]}, "run_times": {"this_property": ["r²SCAN+SOC single point with band energies, 8 runs (10 atoms, 81 k-points): from 7 s (bands at 4 k-points) to 31 s (bands at 129 k-points) on 16 vCPUs, summing to 2.7 min.", "Gaussian-process model of a hybrid's correction to the bands, 3 runs: 3 s each on 4 vCPUs (AMD EPYC), summing to 9 s.", "HSE06+SOC single point with band energies, 2 runs (10 atoms, 24 k-points, light settings): 81 s (bands at 14 k-points) and 1.8 min (bands at 18 k-points) on 16 vCPUs (AMD EPYC).", "r²SCAN+SOC single point with band energies, 8 runs (10 atoms, 81 k-points): from 49 s (bands at 135 k-points) to 3.8 min (bands at 136 k-points) on 16 vCPUs (Intel Xeon), summing to 15 min.", "BoltzTraP2, band interpolation and Boltzmann transport, 3 runs (10 atoms, 14 bands): from 28 s (837 irreducible k-points) to 40 s (1,584 irreducible k-points) on 4 vCPUs (AMD EPYC), summing to 1.8 min.", "BoltzTraP2, band interpolation and search for valleys (10 atoms, 14 bands, 509 irreducible k-points): 4 s on 4 vCPUs (AMD EPYC).", "Together these used 5.7 vCPU-hours."]}}